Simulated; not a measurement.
{"formula": "LaTm3S6", "space_group": "P2_1/m", "property": "Bader charges", "method": {"name": "r²SCAN, with Bader's analysis of the density", "program": "our DFT code", "known_error": "In our tests on ten compounds of lanthanides with 4f in the core, our DFT code's charge on the lanthanide was 0.03 to 0.08 e higher than VASP's, and no other element's differed by more."}, "notes": ["Sites are numbered by element in the order of the structure's list, and are given only where an element's atoms differ by 0.05 e or more.", "A Bader charge is not an oxidation state: in a salt it's usually smaller, and in an alloy it also counts how the atoms share the space.", "Our own script averages the atoms' charges, and gives any maximum of the density on a bond between two like atoms of a non-metal or metalloid to those atoms.", "The remaining notes are on the crystal's structure and ground state.", "Tm is calculated as trivalent, with its 4f electrons held in the core, so their moment and levels are left out. Its PAW file is pslibrary's, regenerated with an added f projector that was set by agreement with VASP.", "Tm's empty 4f level may really lie below the conduction band, and narrow the gap.", "The gap in r²SCAN is typically 20 to 30% too narrow, by our tests."], "values": {"mean_charges_e": {"La": 1.93, "Tm": 1.99, "S": -1.32}, "charges_of_unlike_sites_e": {"S1": -1.3, "S2": -1.35, "S3": -1.3, "S4": -1.33, "S5": -1.29, "S6": -1.34}, "mean_basin_volumes_Å3": {"La": 20.4, "Tm": 14.5, "S": 28.1}}, "structure": {"cell": {"a": 10.996, "b": 3.967, "c": 11.255, "beta": 108.93}, "sites": [["La", "2e", 0.0519, 0.25, 0.1965], ["Tm", "2e", 0.1614, 0.25, 0.5885], ["Tm", "2e", 0.4464, 0.25, 0.3338], ["Tm", "2e", 0.6783, 0.25, 0.0009], ["S", "2e", 0.1227, 0.25, 0.9635], ["S", "2e", 0.3921, 0.25, 0.5556], ["S", "2e", 0.478, 0.25, 0.1111], ["S", "2e", 0.7276, 0.25, 0.7693], ["S", "2e", 0.8003, 0.25, 0.2514], ["S", "2e", 0.918, 0.25, 0.5902]], "relaxed_in": "r²SCAN", "starting_structure": "a calculated one from the Materials Project"}, "ground_state": {"method": "r²SCAN", "program": "our DFT code", "energy_above_hull_meV_per_atom": 0, "magnetic_order_without_4f_moments": "none"}, "run_times": {"this_property": ["Our DFT code, r²SCAN single point with Bader charges (20 atoms, 90 k-points): 17 s on 16 vCPUs (AMD EPYC)."]}}